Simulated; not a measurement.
{"formula": "TiVI6", "space_group": "P-31m", "property": "magnetic ground state among collinear orders", "method": {"name": "r²SCAN+U+rVV10 (U = 1.4 eV on Ti and 1 eV on V)", "program": "dft", "known_error": "On oxides and halides with a U in our tests, it told rightly whether a magnet has a net moment or is an antiferromagnet in 158 of 184, missed measured ordered moments by 0.3 μB on average, and gave an order to 10 of 11 that really have none. Its competing phases and elements may have used any of our builds. Put on one zero, their energies agreed within 0.13 meV per atom in nine of ten, but about one magnetic run in fifty ended in another state."}, "notes": ["The moments are spins alone, and a site's is that within a sphere whose radius is about 0.4 of its atom's shortest bond.", "The values with spin–orbit coupling rest on a further run, with no atom moved and the spins started along c. All the others leave it out.", "In our tests on five chlorides and bromides, the gap in r²SCAN with a U was up to 1.5 eV too narrow."], "caution": "Some of these results are doubtful; see the notes after them.", "values": {"magnetic_order": "antiferromagnetic", "kind_of_order_is_decided_in_this_method": true, "net_moment_μB_per_formula_unit": 0.0, "site_moments_μB": {"V": [2.51, -2.51]}, "with_spin_orbit": {"sizes_of_spin_moments_μB": {"V": 2.51}}, "without_it_on_the_same_k_points": {"sizes_of_spin_moments_μB": {"V": 2.51}}, "list_of_orders": [{"order": "the ground state's order (spins opposed in all of the V–V pairs at 6.64 Å and none at 7.09 Å)", "energy_meV_per_magnetic_atom": -20}, {"order": "spins opposed in all of the V–V pairs at 6.64 Å and 2/3 at 7.09 Å", "energy_meV_per_magnetic_atom": -19.2}, {"order": "parallel spins", "energy_meV_per_magnetic_atom": 0}, {"order": "spins opposed in none of the V–V pairs at 6.64 Å and 2/3 at 7.09 Å", "energy_meV_per_magnetic_atom": 0.1}]}, "structure": {"cell": {"a": 7.094, "c": 6.616}, "sites": [["Ti", "1a", 0, 0, 0], ["V", "1b", 0, 0, 0.5], ["I", "6k", 0.3161, 0, 0.2442]], "relaxed_in": "r²SCAN+U+rVV10 (U = 1.4 eV on Ti and 1 eV on V)", "starting_structure": "a calculated one, made by putting other elements into a structure from the Materials Project or the Crystallography Open Database and relaxing it with the learned potential PET-OMat"}, "ground_state": {"method": "r²SCAN+U+rVV10", "program": "dft", "energy_above_hull_meV_per_atom": 11}, "notes_on_the_results": {"notes": ["By their coarse meshes of k-points, the list's energies can be several meV off.", "Spins are opposed in all of the V–V pairs at 6.62 Å and in none at 7.09 Å. The spins form alternating (001) layers, 6.6 Å apart.", "This is the lowest state found from nine collinear starts. The list's distances and energies, per V, are from rougher runs with fewer k-points, on the structure relaxed from parallel spins. With the two compared states relaxed and with the full k-points, this state lies 21 meV per V below parallel spins. The list leaves out the state without moments, which lies at +2225.", "A run that starts from free atoms' orbitals, with high parallel spins, ends instead in another insulating state. That lies 3 meV per atom above the lowest state that a search of the orbitals finds, with both on a starting guess that a learned potential had relaxed and DFT hadn't."]}}